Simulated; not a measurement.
{"formula": "CsCeCdSe3", "space_group": "Cmcm", "property": "the band gap in LAK, TASK, mTASK or HLE17, semilocal stand-ins for a hybrid", "method": {"name": "a meta-GGA made for gaps, starting from the crystal as relaxed in r²SCAN+rVV10", "program": "VASP 6.6.1", "settings": {"functional": "mTASK"}, "in_general": "Each meta-GGA is self-consistent on the ground state's structure and magnetic order, without spin–orbit coupling. In our tests against measured gaps, mean errors for s–p semiconductors and wide-gap insulators were: TASK +0.1 and −0.5 eV, mTASK +0.4 and +0.5, LAK −0.2 and −2.4, HLE17 −0.3 and −1.7, and r²SCAN −0.6 and −2.5. All were low for oxides with empty d shells, and TASK averaged −0.7 in oxides and fluorides. VASP gives the levels, and our own scripts find the band edges. Any check in GPAW calls Libxc through a wrapper of our own for LAK and HLE17, and makes some of its PAW files afresh."}, "values": {"band_gap_in_mTASK_in_eV": null, "excess_of_the_least_direct_gap_over_the_band_gap_in_mTASK_in_eV": null}, "structure": {"cell": {"a": 4.396, "b": 15.705, "c": 11.422}, "sites": [["Cs", "4c", 0, 0.2573, 0.25], ["Ce", "4a", 0, 0, 0], ["Cd", "4c", 0, 0.5404, 0.25], ["Se", "4c", 0, 0.9396, 0.25], ["Se", "8f", 0, 0.3761, 0.5527]], "relaxed_in": "r²SCAN+rVV10", "starting_structure": "a measured one from the Crystallography Open Database"}, "notes_on_the_results": {"notes": ["Band gap in mTASK, by VASP, on the structure and in the magnetic order that r²SCAN+rVV10 gave: not settled, since the electrons did not reach self-consistency. VASP's last run ended with a residual of 0.0412 in the density, where under 0.02 is needed."]}, "run_times": {"this_calculation": ["VASP, mTASK ground state and band-edge search, including its r²SCAN start, with its SCF unconverged (24 atoms, 12 k-points, spin-polarised): 4.6 h on 16 vCPUs (Intel Xeon)."]}}